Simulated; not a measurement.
{"formula": "Ca4MgTe5", "space_group": "R-3m", "property": "phonon spectrum", "method": {"name": "harmonic phonons by finite displacements in r²SCAN+rVV10", "program": "The DFT code for the forces and phonopy 4.13 for the interpolation, with our own scripts for the force constants and sums", "known_error": "In our tests of r²SCAN on insulators without moments, the highest optical frequency at Γ, without any longitudinal shift, was typically 1.3% from the measured one (91 crystals) and the entropy at 298 K 1.2% (62), with nine in ten within about 6 and 4%, but one soft polar mode was 30% too low."}, "notes": ["The force constants are from frozen waves at 4 distinct wavevectors, on a superlattice that is at least 8 Å across.", "The LO–TO splitting is from Born charges and ε∞ found by perturbation theory with r²SCAN.", "The optical frequencies at Γ are without the shift of the longitudinal modes.", "On a superlattice under 10 Å across the displacements may be off by 5% or more, since it has few of the long waves on which they rest.", "The sums over the modes are given whether or not the crystal survives to each temperature, and leave out anharmonicity and thermal expansion.", "An instability between the calculated wavevectors could be missed, as could a weak one to a uniform strain.", "The Debye temperature is that of a Debye spectrum with the same mean frequency, and can lie far from the usual one, which rests on the sound waves.", "The dispersion's lines are in the reciprocal axes of the conventional cell, and run from Γ up to the wave that doubles the primitive cell. A point with * is interpolated, which is least sure for the lowest branches, and can make a real mode imaginary. At ζ = 0 the longitudinal modes have their shift for that direction. On a superlattice under 10 Å across, a low mode with * can be off by half or more, as one was in our test of HfVGe.", "Wavevectors q are in the reciprocal axes of the conventional cell.", "The values leave out spin–orbit coupling.", "The remaining notes are on the crystal's structure and ground state.", "The gap in r²SCAN+rVV10 is typically 20 to 30% too narrow, by our tests.", "With spin–orbit coupling a gap in r²SCAN+rVV10 is usually too narrow, so it needn't be nearer the real one than the gap without."], "structure": {"cell": {"a": 4.426, "c": 54.367}, "sites": [["Ca", "6c", 0, 0, 0.2008], ["Ca", "6c", 0, 0, 0.3978], ["Mg", "3a", 0, 0, 0], ["Te", "3b", 0, 0, 0.5], ["Te", "6c", 0, 0, 0.0985], ["Te", "6c", 0, 0, 0.3036]], "relaxed_in": "r²SCAN+rVV10", "starting_structure": "a calculated one from the Alexandria database"}, "values": {"has_imaginary_modes": false, "highest_frequency_cm-1": 246, "optical_frequencies_at_gamma_cm-1": [45, 45, 49, 49, 69, 71, 78, 78, 85, 85, 113, 115, 141, 141, 149, 149, 154, 154, 160, 160, 163, 166, 166, 227, 229, 232, 245], "highest_longitudinal_frequency_at_gamma_cm-1": 246, "frequencies_at_zone_boundary_cm-1": {"q = (0, 0, 3/2)": [23, 23, 26, 26, 37, 37, 64, 64, 70, 70, 88, 88, 95, 98, 119, 141, 141, 150, 150, 153, 153, 161, 161, 166, 166, 226, 227, 231, 232, 246], "q = (0, 1/2, 1)": [58, 58, 63, 71, 81, 81, 82, 82, 84, 90, 93, 94, 99, 112, 113, 137, 140, 151, 154, 157, 161, 163, 168, 170, 170, 177, 186, 188, 221, 233], "q = (1/2, 0, 1/2)": [58, 62, 66, 66, 71, 81, 82, 87, 88, 89, 94, 98, 98, 102, 118, 136, 139, 152, 155, 155, 162, 164, 167, 170, 172, 175, 180, 202, 209, 238]}, "dispersion_cm-1": {"(ζ, 0, 0)": {"ζ = 0": [0, 0, 0, 45, 45, 49, 49, 69, 71, 78, 78, 85, 85, 113, 115, 141, 144, 149, 149, 154, 158, 160, 160, 163, 166, 227, 229, 231, 232, 245], "ζ = 3/4*": [48, 50, 56, 57, 59, 65, 67, 75, 85, 88, 89, 91, 100, 109, 112, 133, 148, 152, 157, 158, 166, 166, 167, 173, 179, 194, 203, 207, 212, 234], "ζ = 3/2": [58, 58, 63, 71, 81, 81, 82, 82, 84, 90, 93, 94, 99, 112, 113, 137, 140, 151, 154, 157, 161, 163, 168, 170, 170, 177, 186, 188, 221, 233]}, "(ζ, ζ, 0)": {"ζ = 0": [0, 0, 0, 45, 45, 49, 49, 69, 71, 78, 78, 85, 85, 113, 115, 141, 144, 149, 149, 154, 158, 160, 160, 163, 166, 227, 229, 231, 232, 245], "ζ = 1/3*": [69, 69, 76, 77, 78, 81, 82, 82, 85, 85, 101, 101, 102, 104, 104, 131, 149, 149, 157, 158, 166, 168, 174, 177, 180, 187, 191, 192, 195, 196], "ζ = 1/2": [58, 58, 63, 71, 81, 81, 82, 82, 84, 90, 93, 94, 99, 112, 113, 137, 140, 151, 154, 157, 161, 163, 168, 170, 170, 177, 186, 188, 221, 233]}, "(0, 0, ζ)": {"ζ = 0": [0, 0, 0, 45, 45, 49, 49, 69, 71, 78, 78, 85, 85, 113, 115, 141, 141, 149, 149, 154, 154, 160, 160, 166, 166, 227, 227, 232, 232, 246], "ζ = 3/4*": [12, 12, 19, 36, 36, 54, 58, 58, 75, 75, 85, 87, 87, 107, 118, 141, 141, 149, 149, 154, 154, 161, 161, 166, 166, 227, 227, 231, 232, 246], "ζ = 3/2": [23, 23, 26, 26, 37, 37, 64, 64, 70, 70, 88, 88, 95, 98, 119, 141, 141, 150, 150, 153, 153, 161, 161, 166, 166, 226, 227, 231, 232, 246]}}, "density_of_states": {"bin_width_cm-1": 20, "percent_of_modes": [0, 1, 6, 17, 16, 10, 3, 13, 18, 6, 6, 4, 0]}, "mean_frequency_cm-1": 127, "mean_frequency_by_element_cm-1": {"Ca": 163, "Mg": 160, "Te": 92}, "debye_temperature_of_the_mean_frequency_K": 244, "widest_gap_cm-1": 10, "branch_groups": [{"branches": 15, "range_cm-1": [0, 119], "kinetic_energy_percent": {"Te": 88, "Ca": 11}}, {"branches": 15, "range_cm-1": [129, 246], "kinetic_energy_percent": {"Ca": 69, "Mg": 18, "Te": 12}}], "zero_point_energy_meV_per_atom": 23.7, "vibrational_free_energy_meV_per_atom": {"50 K": 23, "100 K": 17, "200 K": -7, "298 K": -44, "600 K": -198, "1000 K": -463}, "vibrational_entropy_J_per_K_mol_atoms": {"50 K": 5.6, "100 K": 15.8, "200 K": 30.5, "298 K": 39.9, "600 K": 57.0, "1000 K": 69.7}, "isochoric_heat_capacity_J_per_K_mol_atoms": {"50 K": 10.4, "100 K": 18.7, "200 K": 23.1, "298 K": 24.1, "600 K": 24.7, "1000 K": 24.9}, "isochoric_specific_heat_at_298_K_J_per_g_K": 0.292, "mean_on_site_force_constant_N_per_m": {"Ca": 67, "Mg": 39, "Te": 73}, "rms_displacement_along_one_axis_at_298_K_Å": {"Ca": 0.108, "Mg": 0.131, "Te": 0.101}, "rms_displacement_along_one_axis_at_0_K_Å": {"Ca": 0.054, "Mg": 0.069, "Te": 0.04}, "rms_displacement_by_axis_at_298_K_Å": {"Ca": {"c": 0.109, "perpendicular to c": 0.107}, "Mg": {"c": 0.132, "perpendicular to c": 0.131}, "Te": {"c": 0.099, "perpendicular to c": 0.102}}}, "ground_state": {"method": "r²SCAN+rVV10", "program": "dft", "energy_above_hull_meV_per_atom": 18, "magnetic_order": "none"}, "notes_on_the_results": {"notes": ["The zone's boundary is listed only where a wave doubles the cell. The softest mode there has 77% of its kinetic energy on Te and 23% on Ca, and moves the atoms mostly perpendicular to c."]}, "run_times": {"this_property": ["r²SCAN+rVV10 single point (10 atoms, 128 k-points): 10 s on 4 vCPUs (AMD EPYC).", "r²SCAN+rVV10 single point, 39 runs: from 12 s (10 atoms, 128 k-points) to 37 s (20 atoms, 64 k-points) on 16 vCPUs (AMD EPYC), summing to 16 min.", "r²SCAN DFPT permittivity and Born charges with their ground state (10 atoms, 64 k-points, further k-points of its own for the field's response): 26 s on 16 vCPUs (AMD EPYC).", "phonopy, phonon spectrum and thermal properties from given force constants (10 atoms): 2 s on 4 vCPUs (AMD EPYC).", "phonopy, phonon density of states from given force constants (10 atoms): 2 s on 4 vCPUs (AMD EPYC).", "phonopy, phonon dispersion from given force constants (10 atoms): 2 s on 4 vCPUs (AMD EPYC).", "Together these used 4.3 vCPU-hours."]}}